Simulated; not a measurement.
{"formula": "C6H6NBr", "space_group": "P2_1/m", "property": "refractive index and optical absorption", "method": {"name": "r²SCAN+rVV10 by independent particles, moved to HSE06's gap, without excitons, local fields, phonons or spin–orbit coupling", "program": "dft", "known_error": "In our tests on three crystals of molecules or rare-gas atoms the refractive index was 6 to 9% too high, partly because their relaxed cells are denser than the measured ones."}, "notes": ["Local fields, which are strong in a molecule or a molecular ion, would lower the index most along its bonds, and can halve the birefringence.", "The onsets rest on HSE06's gap, which is too narrow in such crystals, and leave out excitons, which lower a real edge and so take back much of that error, or reverse it. In our two tests, that gap lay 0.3 and 0.4 eV above the measured edge of absorption.", "The remaining notes are on the crystal's structure and ground state.", "In a crystal of molecules, the gap in r²SCAN+rVV10 was typically 35 to 45% narrower than by G₀W₀ in our tests."], "structure": {"cell": {"a": 6.083, "b": 6.405, "c": 7.804, "beta": 92.92}, "sites": [["C", "2e", 0.0262, 0.25, 0.4655], ["C", "2e", 0.0443, 0.25, 0.7559], ["C", "2e", 0.6688, 0.25, 0.2883], ["C", "2e", 0.6932, 0.25, 0.612], ["C", "2e", 0.7975, 0.25, 0.4566], ["C", "2e", 0.8171, 0.25, 0.7661], ["H", "2e", 0.1168, 0.25, 0.3489], ["H", "2e", 0.5142, 0.25, 0.6126], ["H", "2e", 0.7403, 0.25, 0.888], ["H", "2e", 0.7779, 0.25, 0.1817], ["H", "4f", 0.4366, 0.6118, 0.7237], ["N", "2e", 0.1482, 0.25, 0.6133], ["Br", "2e", 0.2255, 0.25, 0.9655]], "relaxed_in": "r²SCAN+rVV10", "starting_structure": "a measured one from the Crystallography Open Database"}, "values": {"refractive_index_at_long_wavelengths": 1.78, "electronic_permittivity": 3.15, "refractive_index_at_589_nm": 1.82, "refractive_index_at_589_nm_by_polarisation": {"along b": 1.55, "at 27° from a": 1.84, "at 30° from c": 2.03}, "birefringence_at_long_wavelengths": 0.431, "birefringence_at_589_nm": 0.48, "abbe_number": 26, "onset_of_direct_absorption_at_1_per_μm_eV": 4.82, "onset_above_band_gap_eV": 0.04, "onset_of_direct_absorption_at_10_per_μm_eV": 4.9, "direct_absorption_at_589_nm_per_μm": 0, "efficiency_of_an_ideal_solar_cell_0.5_μm_thick_by_direct_absorption_percent": 0.0}, "ground_state": {"method": "r²SCAN+rVV10", "program": "dft", "energy_above_hull_meV_per_atom": 280, "magnetic_order": "none"}, "notes_on_the_results": {"notes": ["Every transition is moved up by 0.85 eV, which makes the least direct gap 4.82 eV, as in HSE06. The band gap in HSE06 is 4.79 eV, and without phonons nothing is absorbed between the two.", "The transition across r²SCAN+rVV10's least direct gap, at Γ, is forbidden or nearly so: its Kane energy 2|p|²/m is under 0.01 eV. The first transition at that point whose mean Kane energy is 1 eV or more lies 0.40 eV higher. But absorption is strong just above that gap, so the transition across the least direct gap doesn't describe the edge.", "Some polarisation reaches 1 per μm at 4.82 eV, and at 5.23 eV all of them do, a spread of 0.41 eV. The first polarisation lies nearly perpendicular to the ab plane and the last nearly perpendicular to the bc plane, 76° apart.", "Up to 12 eV, the mean ε₂, smoothed by 0.1 eV, has peaks of 3.2 at 5.2 eV, 4.3 at 5.7 eV, 4.5 at 6.6 eV and 3.8 at 10.4 eV.", "The remaining notes are on the crystal's structure and ground state.", "Its volume ends 5% smaller than in the measured structure from which it began. The calculation leaves out thermal and zero-point expansion."]}, "run_times": {"this_property": ["HSE06 single point with band energies (28 atoms, 3×3×3 k-mesh, bands at 10 k-points): 18 s on 16 vCPUs (AMD EPYC).", "r²SCAN+rVV10 single point with independent-particle optics (28 atoms, 60 k-points, 114 bands, k·p interpolation between the k-points): 18 s on 16 vCPUs (AMD EPYC).", "r²SCAN+rVV10 single point with independent-particle optics (28 atoms, 60 k-points, 1 k-point for the optics, 44 empty bands): 13 s on 16 vCPUs (AMD EPYC).", "Together these used 13 vCPU-minutes."]}}